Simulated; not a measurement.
{"formula": "C20H14CuO10", "space_group": "P-1", "property": "refractive index and optical absorption", "method": {"name": "r²SCAN+rVV10 by independent particles, moved to HSE06's gap, without excitons, local fields, phonons or spin–orbit coupling", "program": "dft", "known_error": "We have no test on magnets, and in our tests on 54 other crystals with direct gaps over 1.2 eV, it missed the refractive index measured below the gap by 3% on average."}, "notes": ["The onsets share the error of HSE06's gap. In our tests on nine magnetic oxides of copper, HSE06's gap was always wider than the measured one, by 1.4 eV on average.", "Coordinates of k are in the reciprocal axes of the conventional cell.", "The remaining notes are on the crystal's structure and ground state.", "r²SCAN binds monovalent Cu in oxides too weakly against divalent Cu and the metal, by about 0.1 eV for each Cu atom in our test against measurement. So it makes Cu₂O unstable against CuO and Cu, though the real one is stable.", "Without a U, the gap in r²SCAN+rVV10 of a compound with moments on an open d shell can be several times too narrow.", "r²SCAN+rVV10 can choose the wrong magnetic order, or give one to a crystal that really has none."], "caution": "Some of these results are doubtful; see the notes after them.", "structure": {"cell": {"a": 6.509, "b": 6.666, "c": 10.392, "alpha": 84.26, "beta": 89.56, "gamma": 65.91}, "sites": [["Cu", "1a", 0, 0, 0], ["H", "2i", 0.1383, 0.2935, 0.9361], ["H", "2i", 0.0861, 0.3099, 0.4616], ["H", "2i", 0.125, 0.5983, 0.0711], ["H", "2i", 0.1548, 0.3089, 0.698], ["H", "2i", 0.1556, 0.8085, 0.3716], ["H", "2i", 0.229, 0.2924, 0.2377], ["H", "2i", 0.4648, 0.7549, 0.2203], ["C", "2i", 0.2151, 0.7989, 0.7518], ["C", "2i", 0.2492, 0.2878, 0.4998], ["C", "2i", 0.2883, 0.2862, 0.6303], ["C", "2i", 0.3224, 0.7793, 0.407], ["C", "2i", 0.3647, 0.7745, 0.5382], ["C", "2i", 0.3923, 0.2682, 0.2772], ["C", "2i", 0.4224, 0.2597, 0.4128], ["C", "2i", 0.4353, 0.7577, 0.8042], ["C", "2i", 0.479, 0.7489, 0.9463], ["C", "2i", 0.5029, 0.2516, 0.6767], ["O", "2i", 0.0065, 0.2723, 0.9044], ["O", "2i", 0.0449, 0.8273, 0.8113], ["O", "2i", 0.1918, 0.8055, 0.6195], ["O", "2i", 0.3252, 0.8611, 0.0179], ["O", "2i", 0.3239, 0.3684, 0.0103]], "relaxed_in": "r²SCAN+rVV10", "starting_structure": "a measured one from the Crystallography Open Database"}, "values": {"refractive_index_at_long_wavelengths": 1.81, "electronic_permittivity": 3.29, "refractive_index_at_589_nm": 1.86, "refractive_index_at_589_nm_by_polarisation": {"at 10° from b": 1.55, "at 34° from a": 1.86, "at 30° from c": 2.13}, "birefringence_at_long_wavelengths": 0.519, "birefringence_at_589_nm": 0.589, "abbe_number": 22, "onset_of_direct_absorption_at_1_per_μm_eV": 3.9, "onset_above_band_gap_eV": 0.51, "onset_of_direct_absorption_at_10_per_μm_eV": 4.49, "direct_absorption_at_589_nm_per_μm": 0, "efficiency_of_an_ideal_solar_cell_0.5_μm_thick_by_direct_absorption_percent": 0.1}, "ground_state": {"method": "r²SCAN+rVV10", "program": "dft", "energy_above_hull_meV_per_atom": 193, "magnetic_order": "ferromagnetic", "kind_of_order_is_decided_in_this_method": false}, "notes_on_the_results": {"notes": ["Every transition is moved up by 1.88 eV, which makes the least direct gap 3.45 eV, as in HSE06. The band gap in HSE06 is 3.38 eV, and without a phonon or the flip of a spin nothing is absorbed between the two.", "The transition across r²SCAN+rVV10's least direct gap, at the zone-boundary point k = (0.5, 0, 0), is forbidden or nearly so: its Kane energy 2|p|²/m is under 0.01 eV. The first transition at that point whose mean Kane energy is 1 eV or more lies 1.28 eV higher.", "Direct absorption that is under 1 per μm, but can still matter in a thick piece, begins at the least direct gap of 3.45 eV.", "Some polarisation reaches 1 per μm at 3.88 eV, and at 4.66 eV all of them do, a spread of 0.78 eV. The first polarisation lies at 24° from c and the last at 5° from b, 88° apart. In between, the strongest absorption falls back to 0.00 per μm, at 4.13 eV.", "Up to 10 eV, the mean ε₂, smoothed by 0.1 eV, has 7 peaks, of which the lowest in energy and the most prominent are 0.22 at 4.0 eV, 4.5 at 4.8 eV, 4.2 at 5.5 eV and 4.4 at 6.7 eV.", "The shift exceeds the gap that it corrects, so the strength of the absorption near the edge is uncertain. Where that absorption is strong, the index is uncertain too, even at long wavelengths. In a magnet one shift for all transitions is crude, and those within an ion's own shell, which colour many such crystals, are missing. Local fields, which are strong in a molecule or a molecular ion, would lower the index most along its bonds, and can halve the birefringence, though they hardly changed a carbonate's.", "The remaining notes are on the crystal's structure and ground state.", "The magnetic order is undecided, since the lowest states are too close to rank with confidence.", "The gap depends on the order: in r²SCAN+rVV10 and on the same k-points, another state, with opposed spins and no net moment, has a gap that is 0.06 eV wider."]}, "run_times": {"this_property": ["HSE06 single point with band energies, 2 runs (45 atoms, 18 k-points, spin-polarised): 43 s (bands at 1 k-point) and 50 s (bands at 6 k-points) on 16 vCPUs (AMD EPYC).", "r²SCAN+rVV10 single point with independent-particle optics (45 atoms, 108 k-points, 54-point k-mesh for the optics, 191 bands, k·p interpolation between the k-points, spin-polarised): 1.8 min on 16 vCPUs (AMD EPYC).", "r²SCAN+rVV10 single point with independent-particle optics (45 atoms, 108 k-points, 1 k-point for the optics, 58 empty bands, spin-polarised): 96 s on 16 vCPUs (AMD EPYC).", "Together these used 79 vCPU-minutes."]}}